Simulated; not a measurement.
{"formula": "SrY2O4", "space_group": "Pnma", "property": "infrared spectrum", "method": {"name": "r²SCAN, from the harmonic vibrations at Γ and the Born charges", "program": "dft", "known_error": "In our tests of r²SCAN on 200 measured infrared and Raman lines of 41 crystals, half of the frequencies were within 1.6% and nine in ten within 7%, soft ones worst, but no intensity was compared with a measurement."}, "notes": ["By symmetry, the optical modes are 14Ag + 7B1g + 14B2g + 7B3g, seen in Raman spectra alone; 13B1u + 6B2u + 13B3u, seen in infrared spectra alone; and 7Au, seen in neither.", "The lines are at their harmonic, transverse frequencies. Stability away from Γ wasn't calculated. Only some are described one by one, mostly the strongest. Intensities are areas, averaged over directions and for a mole of the formula as it's written. A relative one has the largest as 100, and is null where symmetry forbids the line. Brackets give the direction of the field that is absorbed. Only the main shares of the kinetic energy are given. A line with no motion named may still stretch bonds.", "The remaining notes are on the crystal's structure and ground state.", "The gap in r²SCAN is typically 20 to 30% too narrow, by our tests."], "values": {"infrared_active_lines": 32, "strongest_line_cm-1": 266, "its_intensity_km_per_mol": 1850, "total_intensity_km_per_mol": 5708, "highest_polar_longitudinal_frequency_cm-1": 628, "lines": [{"frequency_cm-1": 71, "symmetry": "Au", "relative_intensity": null, "raman_active": false, "kinetic_energy": "Y 47%, Sr 44%"}, {"frequency_cm-1": 148, "symmetry": "B3u (∥ a)", "relative_intensity": 8, "raman_active": false, "kinetic_energy": "Sr 40%, Y 37%, O 24%"}, {"frequency_cm-1": 266, "symmetry": "B2u (∥ b)", "relative_intensity": 100, "raman_active": false, "kinetic_energy": "O 81%, Y 18%", "motion": "stretches Y–O"}, {"frequency_cm-1": 285, "symmetry": "B3u (∥ a)", "relative_intensity": 30, "raman_active": false, "kinetic_energy": "O 76%, Y 23%", "motion": "stretches Y–O"}, {"frequency_cm-1": 295, "symmetry": "B1u (∥ c)", "relative_intensity": 66, "raman_active": false, "kinetic_energy": "O 65%, Y 34%", "motion": "stretches Y–O"}, {"frequency_cm-1": 298, "symmetry": "B3u (∥ a)", "relative_intensity": 31, "raman_active": false, "kinetic_energy": "O 73%, Y 26%", "motion": "stretches Y–O"}, {"frequency_cm-1": 406, "symmetry": "B1u (∥ c)", "relative_intensity": 16, "raman_active": false, "kinetic_energy": "O 98%", "motion": "stretches Y–O"}, {"frequency_cm-1": 420, "symmetry": "B2u (∥ b)", "relative_intensity": 9, "raman_active": false, "kinetic_energy": "O 95%", "motion": "stretches Y–O"}, {"frequency_cm-1": 433, "symmetry": "B3u (∥ a)", "relative_intensity": 14, "raman_active": false, "kinetic_energy": "O 97%", "motion": "stretches Y–O"}, {"frequency_cm-1": 617, "symmetry": "B2g", "relative_intensity": null, "raman_active": true, "kinetic_energy": "O 93%", "motion": "stretches Y–O"}], "all_absorbing_lines_cm-1": [74, 86, 89, 107, 118, 129, 148, 153, 166, 177, 202, 211, 220, 243, 266, 281, 285, 295, 298, 300, 334, 356, 373, 406, 420, 433, 480, 482, 544, 550, 587, 599], "their_relative_intensities": [3, 0, 0, 0, 0, 0, 8, 7, 4, 3, 0, 1, 0, 1, 100, 1, 30, 66, 31, 7, 1, 1, 0, 16, 9, 14, 0, 0, 0, 0, 0, 3]}, "structure": {"cell": {"a": 10.073, "b": 3.409, "c": 11.921}, "sites": [["Sr", "4c", 0.2472, 0.25, 0.1496], ["Y", "4c", 0.0769, 0.25, 0.3879], ["Y", "4c", 0.0771, 0.25, 0.8895], ["O", "4c", 0.075, 0.25, 0.5774], ["O", "4c", 0.2886, 0.25, 0.825], ["O", "4c", 0.3743, 0.25, 0.5199], ["O", "4c", 0.4855, 0.25, 0.2839]], "relaxed_in": "r²SCAN", "starting_structure": "a measured one from the Crystallography Open Database"}, "ground_state": {"method": "r²SCAN", "program": "dft", "energy_above_hull_meV_per_atom": 0, "magnetic_order": "none"}, "notes_on_the_results": {"notes": ["The Born charges, as means over directions and each element's atoms, are 2.47 for Sr, 3.73 for Y and −2.48 for O."]}, "run_times": {"this_property": ["r²SCAN DFPT Γ-point phonons, permittivity and Born charges with their ground state (28 atoms, 24 k-points, 24-point k-mesh for the field's response in a reduced basis): 8.4 min on 16 vCPUs (AMD EPYC)."]}}